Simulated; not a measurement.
{"formula": "Mg3CdTe4", "space_group": "P-43m", "property": "a dopant's or impurity's charge states, levels and formation energy", "of": {"defect": "Ru on Mg's site"}, "series": ["Guests on Mg's site in Mg3CdTe4 (P-43m)", "Ru on Mg's site in different crystals"], "results": {"r²SCAN+rVV10": {"method": {"name": "r²SCAN+rVV10 supercell at one k-point, searched from several starting structures in PBEsol, corrected for its size, and set against HSE06's band edges, with the energies of the states that are stable or nearly so from a larger supercell of 96 atoms", "program": "VASP 6.6.1 for the supercells and the alignment of the band edges, and our DFT code for the host's permittivities, gap in HSE06 and competing phases, with our own scripts for the search, the relaxations and the size correction", "known_error": "As it's run here, against 33 measured levels of 4d and 5d metals on a site (21 in Si or Ge), this method was 0.18 eV off on average, or 14% of the gap (35% at worst), and mostly too high, where guessing mid-gap is 26% off. Any that it didn't find in the gap (5) count as at its edge. That passed our mark. The tests of the method as it's run here weren't blind: the calculation, and our rules for which values count, were refined after results on those cases had been seen, though nothing was fitted to them. Formation energies were checked only for 8 interstitial 3d metals in Si, and were 0.43 eV (16%) from measured ones on average, and mostly too low.", "formation_energies": "They are VASP's, all lowered by 0.02 eV, which is our DFT code's difference from it on single points at a charge of 0, each with its own elements. That is because VASP's PAW files here are lighter."}, "values": {"host_band_gap_in_HSE06_eV": 2.75, "stable_charges": [2, 1, 0, -1], "transition_levels": [{"charges": "+2/+1", "above_valence_band_eV": 0.51, "below_conduction_band_eV": 2.24}, {"charges": "+1/0", "above_valence_band_eV": 0.98, "below_conduction_band_eV": 1.77}, {"charges": "0/-1", "above_valence_band_eV": 1.8, "below_conduction_band_eV": 0.95}], "formation_energy_with_fermi_level_at_valence_band_top_eV": {"+3": 1.8, "+2": 1.28, "+1": 1.79, "0": 2.77, "-1": 4.58, "-2": 8.05}, "formation_energy_with_fermi_level_in_mid_gap_eV": 2.77, "growth_for_these_energies": {"favours_the_defect": "most", "chemical_potentials_from_elements_at_0_K_eV": {"Ru": 0.0, "Mg": -1.44}, "in_equilibrium_with": ["elemental Ru", "solid RuTe₂ from the Materials Project", "solid MgTe from the Materials Project"]}, "unpaired_electrons": {"+2": 0, "+1": 1, "0": null, "-1": 3}, "capture_of_a_carrier": {"charge_before": -1, "captures": "hole", "zero_phonon_line_eV": 1.8, "relaxation_energy_eV": 0.16, "mean_phonon_energy_meV": null, "huang_rhys_factor": null, "classical_barrier_to_nonradiative_capture_eV": null, "emission_peak_if_radiative_eV": 1.64, "emission_width_at_300_K_eV": 0.21}}, "bader_charges": {"method": "Bader's partition of r²SCAN+rVV10's density in our DFT code, on VASP's structures and spins, in units of e. They are usually much smaller than formal charges.", "by_the_cell's_charge": {"+2": {"guest": 0.18, "atom_that_it_replaces": 1.6, "nearest_neighbours": [{"element": "Te", "count": 4, "mean_charge": -0.72, "in_the_perfect_crystal": -1.36}]}, "+1": {"guest": 0.22, "atom_that_it_replaces": 1.6, "nearest_neighbours": [{"element": "Te", "count": 4, "mean_charge": -0.86, "in_the_perfect_crystal": -1.36}]}, "0": {"guest": 0.4, "atom_that_it_replaces": 1.6, "nearest_neighbours": [{"element": "Te", "count": 4, "mean_charge": -1.05, "in_the_perfect_crystal": -1.36}]}, "−1": {"guest": 0.15, "atom_that_it_replaces": 1.6, "nearest_neighbours": [{"element": "Te", "count": 4, "mean_charge": -1.11, "in_the_perfect_crystal": -1.36}]}}}, "second_code": {"method": "Our DFT code repeated the stable states in r²SCAN+rVV10 as single points on VASP's structures and spins, with its own PAW files and its own energies of the elements. It then searched each for a lower electronic state, with the spin free and the atoms held. The structures, the band edges, any change in a larger supercell and any hydrogen-like estimate are taken from the first calculation, so those aren't checked.", "levels_above_valence_band": {"(+2/+1)": {"VASP_eV": 0.51, "dft_eV": 0.51, "difference_as_percent_of_the_gap": -0.3}, "(+1/0)": {"VASP_eV": 0.98, "dft_eV": 0.96, "difference_as_percent_of_the_gap": -0.9}, "(0/−1)": {"VASP_eV": 1.8, "dft_eV": 1.8, "difference_as_percent_of_the_gap": -0.1}}, "formation_energy_from_the_elements_in_mid_gap": {"VASP_eV": 4.23, "dft_eV": 4.21, "difference_as_percent": -0.4}, "search_by_charge": {"+2": "It found no state more than 0.05 eV lower.", "+1": "It found no state more than 0.05 eV lower.", "0": "It found no state more than 0.05 eV lower.", "−1": "It found no state more than 0.05 eV lower."}}, "g0w0": {"method": "Our DFT code ran G₀W₀ from r²SCAN, without spin–orbit coupling, on the host's own cell, with a k-mesh of 3×3×3, and on the defect's closed shells, with the supercell's 48 sites and one k-point. A closed shell's quasiparticle gives the level with the atoms held, and our own code corrects that for the cell's size, taking its charge as a point. VASP's energy of the relaxation that follows is added where an electron leaves, and subtracted where one arrives. A level that takes several electrons at once is the mean of its steps. These levels weren't converged in the cell's size or checked against measurements, and a d or f level can depend strongly on the functional from which G₀W₀ starts.", "host's_gap_eV": 3.29, "levels": {"(+2/+1)": {"r²SCAN+rVV10's_level_as_percent_of_HSE06's_gap": 19, "G₀W₀'s_level_above_its_valence_band_eV": 0.78, "as_percent_of_its_gap": 24, "steps": [{"from_charge": 2, "to_charge": 1, "G₀W₀'s_level_with_the_atoms_held_eV": 1.02, "r²SCAN+rVV10's_relaxation_energy_eV": 0.31, "change_in_a_larger_supercell_eV": 0.08}]}}}}, "HSE06": {"method": {"name": "HSE06 supercell at one k-point, with the atoms relaxed from where r²SCAN+rVV10 left them after a search in PBEsol, and also from where the other hybrid did, and corrected for its size, with r²SCAN+rVV10's changes of energy in a larger supercell of 96 atoms", "program": "Our DFT code, after the semilocal runs in VASP 6.6.1, with our own scripts for the search, the relaxations and the size correction", "known_error": "As it's run here, against 33 measured levels of 4d and 5d metals on a site (21 in Si or Ge), this method was 0.12 eV off on average, or 10% of the gap (32% at worst), and mostly too high, where guessing mid-gap is 26% off. Any that it didn't find in the gap (6) count as at its edge. That passed our mark. The tests of the method as it's run here weren't blind: the calculation, and our rules for which values count, were refined after results on those cases had been seen, though nothing was fitted to them."}, "values": {"host_band_gap_eV": 2.75, "stable_charges": [2, 1, 0, -1], "transition_levels": [{"charges": "+2/+1", "above_valence_band_eV": 0.31, "below_conduction_band_eV": 2.44}, {"charges": "+1/0", "above_valence_band_eV": 0.69, "below_conduction_band_eV": 2.06}, {"charges": "0/-1", "above_valence_band_eV": 1.72, "below_conduction_band_eV": 1.04}], "capture_of_a_carrier": {"charge_before": -1, "captures": "hole", "zero_phonon_line_eV": 1.72, "relaxation_energy_eV": 0.17, "mean_phonon_energy_meV": null, "huang_rhys_factor": null, "classical_barrier_to_nonradiative_capture_eV": null, "emission_peak_if_radiative_eV": 1.55, "emission_width_at_300_K_eV": 0.22}}}, "DD-RSH-CAM": {"method": {"name": "DD-RSH-CAM supercell at one k-point, with the atoms relaxed from where r²SCAN+rVV10 left them after a search in PBEsol, and corrected for its size, with r²SCAN+rVV10's changes of energy in a larger supercell of 96 atoms", "program": "Our DFT code, after the semilocal runs in VASP 6.6.1, with our own scripts for the search, the relaxations and the size correction", "known_error": "As it's run here, against 31 measured levels of 4d and 5d metals on a site (21 in Si or Ge), this method was 0.17 eV off on average, or 13% of the gap (32% at worst), and mostly too high, where guessing mid-gap is 25% off. Any that it didn't find in the gap (6) count as at its edge. That passed our mark. It gave no value for 2 more. The tests of the method as it's run here weren't blind: the calculation, and our rules for which values count, were refined after results on those cases had been seen, though nothing was fitted to them."}, "values": {"host_band_gap_eV": 3.35, "stable_charges": [2, 1, 0, -1], "transition_levels": [{"charges": "+2/+1", "above_valence_band_eV": 0.04, "below_conduction_band_eV": 3.32}, {"charges": "+1/0", "above_valence_band_eV": 0.63, "below_conduction_band_eV": 2.72}, {"charges": "0/-1", "above_valence_band_eV": 2.09, "below_conduction_band_eV": 1.26}], "capture_of_a_carrier": {"charge_before": -1, "captures": "hole", "zero_phonon_line_eV": 2.09, "relaxation_energy_eV": 0.17, "mean_phonon_energy_meV": null, "huang_rhys_factor": null, "classical_barrier_to_nonradiative_capture_eV": null, "emission_peak_if_radiative_eV": 1.92, "emission_width_at_300_K_eV": 0.22}}}}, "agreement": "The functionals r²SCAN+rVV10, HSE06 and DD-RSH-CAM agree that this defect can turn positive (a donor level) or negative (an acceptor level), and that it is stable at a charge of +2, +1, 0 and −1. A level counts here however deep it is, and needn't dope the crystal. Of the levels that can be compared, (+2/+1) differs most: r²SCAN+rVV10, HSE06 and DD-RSH-CAM put it 19%, 11% and 1% of the way up their gaps, and differ by 18% of the gap. These results aren't independent: the hybrids start from r²SCAN+rVV10's structures and spins, or from each other's, and try no other charge, and r²SCAN+rVV10 takes HSE06's band edges. At a charge of +1 their spins differ, with a net moment of 1 μB in r²SCAN+rVV10, 1 μB in HSE06 and 5 μB in DD-RSH-CAM.", "formation_energy_from_the_elements_in_mid_gap": {"about": "The guest comes from its element at 0 K, and any atom that it replaces returns to its own, so no compound limits their chemical potentials. The Fermi level is in the middle of HSE06's gap, and each method has its own lowest charge there. The elements have r²SCAN's structures and magnetic orders in each method, but for weak moments and moves worth under 0.05 eV, and any change that r²SCAN found in a larger supercell is added in each. Unless it's noted otherwise, the r²SCAN and rev-vdW-DF2 values are VASP's, shifted by our DFT code's difference from it on single points in r²SCAN. The HSE06 value comes from the same code and supercells as its levels, with no dispersion forces. The rev-vdW-DF2 value comes from single points in VASP on r²SCAN's structures and spins, at each charge within 0.5 eV of the lowest in r²SCAN. HSE06's and rev-vdW-DF2's formation energies haven't been checked against measurements. The charge in mid-gap is 0 in r²SCAN+rVV10, 0 in HSE06, +1 in rev-vdW-DF2. HSE06's value rests on elemental Ru, and a hybrid is poorly suited to a metal with partly filled d bands.", "r²SCAN+rVV10": {"program": "VASP, shifted towards our DFT code", "charge": 0, "energy_eV": 4.21}, "HSE06": {"program": "our DFT code", "charge": 0, "energy_eV": 3.44, "by_charge_with_fermi_level_at_valence_band_top_eV": {"+2": 2.44, "+1": 2.75, "0": 3.44, "−1": 5.16}}, "rev-vdW-DF2": {"program": "VASP, shifted towards our DFT code", "charge": 1, "energy_eV": 4.53}, "agreement": {"on_the_sign": "they agree", "spread_eV": 1.09, "spread_as_percent_of_the_mean_size": 27}}, "explaining_quantities": {"about": "These are for the first supercell, and the charges that came out stable, except those whose energy is only an estimate. Each functional relaxes from the last one's structure, and stops once it's predicted to gain under 8 meV more (16 in r²SCAN, after its first step), so distances may be a few hundredths of an Å off its own minimum, or still the last one's. One k-point can split bonds that should be equal, by as much as 6% for a soft centre in a narrow gap, and so a splitting of that size doesn't show a real distortion. A guest's move off its site may be false too. Orbitals are Kohn–Sham ones at the supercell's one k-point, which misses the band edges, and count from that functional's own valence-band top with no correction for the cell's charge, so they aren't transition levels. The nearest atoms needn't all be bonded.", "host_band_edges_on_r²SCAN+rVV10's_structure_with_the_mean_potentials_aligned": {"r²SCAN+rVV10": {"valence_band_top_eV": 0.0, "conduction_band_bottom_eV": 2.4}, "HSE06": {"valence_band_top_eV": -0.29, "conduction_band_bottom_eV": 2.46}}, "host_static_permittivity_in_r²SCAN_principal_values": [7.9, 7.9, 7.9], "r²SCAN+rVV10": {"moments_and_shares": "within VASP's atomic spheres", "nearest_atoms_of_the_replaced_atom_Å": {"Te": [2.79, 2.78, 2.79, 2.79]}, "by_charge": {"+2": {"nearest_atoms_Å": {"Te": [2.56, 2.56, 2.57, 2.57]}, "guest_off_its_site_Å": 0.02, "largest_move_of_a_host_atom_Å": 0.24, "the_cell's_moment_μB": 0, "highest_filled_orbital": {"eV": -0.15, "percent_on_the_guest": 48}, "lowest_empty_orbital": {"eV": 0.78, "percent_on_the_guest": 63}}, "+1": {"nearest_atoms_Å": {"Te": [2.6, 2.6, 2.62, 2.62]}, "guest_off_its_site_Å": 0.13, "largest_move_of_a_host_atom_Å": 0.27, "the_cell's_moment_μB": 1, "moment_on_the_guest_μB": 0.72, "highest_filled_orbital": {"eV": 0.44, "percent_on_the_guest": 56}, "lowest_empty_orbital": {"eV": 1.07, "percent_on_the_guest": 65}}, "0": {"is_settled": false, "nearest_atoms_Å": {"Te": [2.72, 2.72, 2.72, 2.72]}, "guest_off_its_site_Å": 0.0, "largest_move_of_a_host_atom_Å": 0.07, "the_cell's_moment_μB": 4, "moment_on_the_guest_μB": 2.83, "highest_filled_orbital": {"eV": 0.72, "percent_on_the_guest": 82}, "lowest_empty_orbital": {"eV": 1.29, "percent_on_the_guest": 89}}, "-1": {"nearest_atoms_Å": {"Te": [2.71, 2.71, 2.71, 2.71]}, "guest_off_its_site_Å": 0.0, "largest_move_of_a_host_atom_Å": 0.08, "the_cell's_moment_μB": 3, "moment_on_the_guest_μB": 2.25, "highest_filled_orbital": {"eV": 1.55, "percent_on_the_guest": 90}, "lowest_empty_orbital": {"eV": 2.85, "percent_on_the_guest": 74}}}}, "HSE06": {"moments_and_shares": "Hirshfeld's and Voronoi's, in our DFT code", "nearest_atoms_of_the_replaced_atom_Å": {"Te": [2.79, 2.78, 2.79, 2.79]}, "by_charge": {"+2": {"nearest_atoms_Å": {"Te": [2.53, 2.53, 2.53, 2.53]}, "guest_off_its_site_Å": 0.02, "largest_move_of_a_host_atom_Å": 0.28, "the_cell's_moment_μB": 0, "highest_filled_orbital": {"eV": -0.28, "percent_on_the_guest": 15}, "lowest_empty_orbital": {"eV": 1.28, "percent_on_the_guest": 43}}, "+1": {"nearest_atoms_Å": {"Te": [2.57, 2.58, 2.6, 2.6]}, "guest_off_its_site_Å": 0.13, "largest_move_of_a_host_atom_Å": 0.29, "the_cell's_moment_μB": 1, "moment_on_the_guest_μB": 0.75, "highest_filled_orbital": {"eV": 0.25, "percent_on_the_guest": 29}, "lowest_empty_orbital": {"eV": 1.56, "percent_on_the_guest": 46}}, "0": {"no_atom_moved_in_this_functional": true, "nearest_atoms_Å": {"Te": [2.72, 2.72, 2.72, 2.72]}, "guest_off_its_site_Å": 0.0, "largest_move_of_a_host_atom_Å": 0.07, "the_cell's_moment_μB": 4, "moment_on_the_guest_μB": 2.98, "highest_filled_orbital": {"eV": 0.29, "percent_on_the_guest": 24}, "lowest_empty_orbital": {"eV": 2.09, "percent_on_the_guest": 76}}, "-1": {"nearest_atoms_Å": {"Te": [2.72, 2.72, 2.72, 2.72]}, "guest_off_its_site_Å": 0.0, "largest_move_of_a_host_atom_Å": 0.08, "the_cell's_moment_μB": 3, "moment_on_the_guest_μB": 2.38, "highest_filled_orbital": {"eV": 1.12, "percent_on_the_guest": 73}, "lowest_empty_orbital": {"eV": 3.52, "percent_on_the_guest": 28}}}}, "DD-RSH-CAM": {"moments_and_shares": "Hirshfeld's and Voronoi's, in our DFT code", "nearest_atoms_of_the_replaced_atom_Å": {"Te": [2.78, 2.78, 2.78, 2.78]}, "by_charge": {"+2": {"nearest_atoms_Å": {"Te": [2.52, 2.52, 2.52, 2.52]}, "guest_off_its_site_Å": 0.02, "largest_move_of_a_host_atom_Å": 0.28, "the_cell's_moment_μB": 0, "highest_filled_orbital": {"eV": -0.35, "percent_on_the_guest": 3}, "lowest_empty_orbital": {"eV": 1.86, "percent_on_the_guest": 43}}, "+1": {"nearest_atoms_Å": {"Te": [2.71, 2.71, 2.72, 2.71]}, "guest_off_its_site_Å": 0.0, "largest_move_of_a_host_atom_Å": 0.07, "the_cell's_moment_μB": 5, "moment_on_the_guest_μB": 3.5, "highest_filled_orbital": {"eV": -0.26, "percent_on_the_guest": 6}, "lowest_empty_orbital": {"eV": 2.18, "percent_on_the_guest": 70}}, "0": {"nearest_atoms_Å": {"Te": [2.78, 2.78, 2.78, 2.78]}, "guest_off_its_site_Å": 0.0, "largest_move_of_a_host_atom_Å": 0.02, "the_cell's_moment_μB": 4, "moment_on_the_guest_μB": 3.25, "highest_filled_orbital": {"eV": 0.03, "percent_on_the_guest": 14}, "lowest_empty_orbital": {"eV": 3.06, "percent_on_the_guest": 76}}, "-1": {"nearest_atoms_Å": {"Te": [2.77, 2.77, 2.77, 2.77]}, "guest_off_its_site_Å": 0.0, "largest_move_of_a_host_atom_Å": 0.07, "the_cell's_moment_μB": 3, "moment_on_the_guest_μB": 2.56, "highest_filled_orbital": {"eV": 0.85, "percent_on_the_guest": 68}, "lowest_empty_orbital": {"eV": 4.28, "percent_on_the_guest": 6}}}}}, "structure": {"host": {"relaxed_in": "r²SCAN+rVV10", "relaxed_by": "our DFT code", "cell": {"a": 6.458}, "sites": [["Mg", "3c", 0, 0.5, 0.5], ["Cd", "1a", 0, 0, 0], ["Te", "4e", 0.2529, 0.2529, 0.2529]], "starting_structure": "an ordered model of a disordered alloy, made by putting other elements into a structure from the Materials Project or the Crystallography Open Database and relaxing it with the learned potential PET-OMat"}, "defect_in_r²SCAN+rVV10": {"supercell_vectors_Å": [[6.458, -6.458, 6.458], [6.458, -6.458, -6.458], [6.458, 12.917, 0.0]], "the_16_nearest_atoms_from_the_guest_by_charge_Å": {"+2": [["Te", -1.48, -1.48, 1.47], ["Te", 1.49, 1.47, 1.47], ["Te", 1.48, -1.48, -1.48], ["Te", -1.48, 1.48, -1.49], ["Mg", -3.23, -0.09, -3.22], ["Mg", 3.24, 0.08, -3.22], ["Mg", -3.24, 0.07, 3.22], ["Mg", -3.23, 3.24, 0.06], ["Mg", -3.24, -3.23, -0.1], ["Mg", 3.26, -0.08, 3.22], ["Mg", 3.23, -3.25, 0.07], ["Mg", 3.27, 3.21, -0.1], ["Cd", -0.07, 3.26, 3.23], ["Cd", 0.12, 3.24, -3.26], ["Cd", -0.11, -3.25, -3.25], ["Cd", 0.08, -3.29, 3.24]], "+1": [["Te", 1.51, 1.42, 1.56], ["Te", -1.51, -1.4, 1.57], ["Te", -1.65, 1.58, -1.28], ["Te", 1.66, -1.56, -1.29], ["Cd", -0.04, -3.17, -3.01], ["Cd", 0.05, 3.18, -3.0], ["Mg", -3.25, -0.03, -3.03], ["Mg", 3.26, 0.04, -3.04], ["Mg", -3.23, -3.18, 0.08], ["Mg", 3.24, 3.19, 0.08], ["Cd", 0.02, -3.18, 3.29], ["Cd", -0.01, 3.19, 3.29], ["Mg", 3.23, -0.07, 3.32], ["Mg", -3.24, 0.08, 3.33], ["Mg", 3.31, -3.3, 0.21], ["Mg", -3.31, 3.31, 0.21]], "0, not settled": [["Te", 1.59, 1.56, 1.57], ["Te", -1.58, -1.56, 1.57], ["Te", 1.58, -1.57, -1.57], ["Te", -1.59, 1.56, -1.57], ["Mg", -3.22, -3.22, 0.0], ["Mg", -3.22, 0.01, 3.21], ["Mg", -3.22, -0.01, -3.21], ["Mg", 3.22, 3.21, -0.01], ["Mg", 3.22, 0.01, -3.21], ["Mg", -3.22, 3.22, 0.01], ["Mg", 3.22, -0.01, 3.22], ["Cd", 0.0, 3.22, 3.22], ["Mg", 3.22, -3.22, 0.01], ["Cd", 0.0, 3.22, -3.22], ["Cd", 0.0, -3.23, -3.22], ["Cd", 0.0, -3.23, 3.22]], "-1": [["Te", 1.6, -1.54, -1.55], ["Te", 1.59, 1.55, 1.54], ["Te", -1.59, -1.55, 1.55], ["Te", -1.59, 1.55, -1.55], ["Cd", 0.03, 3.19, 3.19], ["Cd", -0.03, -3.19, 3.19], ["Mg", 3.18, 0.01, 3.2], ["Mg", -3.19, -0.01, 3.2], ["Mg", -3.19, -3.21, 0.01], ["Mg", 3.19, 3.21, 0.01], ["Mg", 3.2, -0.02, -3.21], ["Mg", -3.2, 0.02, -3.21], ["Mg", 3.2, -3.21, -0.02], ["Cd", 0.07, -3.2, -3.21], ["Mg", -3.2, 3.21, -0.02], ["Cd", -0.06, 3.2, -3.21]]}}}, "notes": {"on all the methods": ["Charges from +4 to −4 were calculated, in a supercell of 48 atoms whose images lie 11.2 Å apart. There, at one mean-value k-point, away from Γ, VASP relaxed 60 defect structures with PBEsol, and then, with r²SCAN+rVV10, the best at each charge that the defect held. A relaxation stops, often at its first step in the second functional, once it is predicted to gain under 4 meV more in the first or 8 meV in the second (16 after its first step), and that gain is counted. One that runs out of steps may have up to 50 meV left. The size correction (after Kumagai and Oba) uses a static permittivity of 7.9. Of the structures in PBEsol, 16 began from random distortions, at charges of +2, +1, 0 and −1. Where PBEsol left other forms near the best there, the lowest few were relaxed in r²SCAN+rVV10 too. That stage found no clearly lower state that is counted.", "An electron that might trap itself beside it wasn't sought.", "Only the nearest neighbours are listed, so longer bonds may be left out.", "Every value leaves out spin–orbit coupling, which in r²SCAN+rVV10 narrows the host's gap by 0.26 eV (11%).", "The host was relaxed with its symmetry kept. On a coarser k-mesh that both codes took, VASP's gap with the supercell's PAW files differs from our DFT code's in HSE06 by −0.081 eV (−3.0%), and in DD-RSH-CAM by −0.085 eV (−2.5%). The conduction-band bottom is set by our DFT code's gap, so depths below it from VASP's cells would change by as much against VASP's own.", "DD-RSH-CAM's share of exact exchange comes from the electronic permittivity in r²SCAN, and wasn't made self-consistent. Fitted to the screening in the random-phase approximation on r²SCAN's bands, its inverse range is 1.11 Å⁻¹.", "The search can still miss a lower structure. In 91 settled defects of a random sample, twelve further random starting structures at each charge that they held lowered the least energy at some Fermi level by over 0.1 eV in 11, in r²SCAN's first supercell. The median of those falls was 0.4 eV (17% of the gap), and the largest 1.9 eV. Counting unstable charges too, 27 of 424 states fell by over 0.1 eV. This record's values include no such further random structures.", "To scale any error here, 0.1 eV is 3.6% of this crystal's gap in HSE06. The tests and other runs of ours that the methods' notes cite mostly used earlier builds of the programs."], "on r²SCAN+rVV10": ["Aligned by the mean electrostatic potential, HSE06's valence-band top lies 0.29 eV below r²SCAN+rVV10's, and its conduction-band bottom 0.06 eV above r²SCAN+rVV10's, whose gap is 2.40 eV with the supercell's settings. Unless it is said below, a deep level stays put while those edges move, so its depth changes by that edge's shift.", "With r²SCAN+rVV10, VASP also relaxed the states that are stable or nearly so in a larger supercell, of 96 atoms whose images lie 15.8 Å apart, and corrected them likewise. That changed their energies by −0.09 eV at +2, −0.01 eV at +1, −0.01 eV at 0 and −0.01 eV at −1. The results include those changes, while the structures and the relaxation that follows a capture are the first cell's. Any other charge takes the change of the nearest one that was repeated. Counting from the valence-band top, the first cell alone gave (+2/+1) at 0.43 eV; (+1/0) at 0.98 eV; (0/−1) at 1.80 eV.", "At a charge of 0, with four unpaired electrons and 87% of the atoms' spin on one Ru, it has 4 Te at 2.72 Å, where Mg had 4 Te at 2.79 Å. At a charge of −1, with three unpaired electrons and 92% of the atoms' spin on one Ru, it has 4 Te at 2.71 Å, where Mg had 4 Te at 2.79 Å. At a charge of +1, with one unpaired electron and 88% of the atoms' spin on one Ru, it has 4 Te at 2.61 Å, where Mg had 4 Te at 2.79 Å. At a charge of +2, it has 4 Te at 2.56 Å, where Mg had 4 Te at 2.79 Å.", "These energies put the crystal 1 meV per atom above its competing phases of other formulas, which is within the functional's error, so it is taken as level with them, which narrows the chemical potentials' range or fixes them.", "At a charge of −1 the defect can capture a hole from the valence-band top, which frees 1.80 eV. The atoms then move, by 1.8 amu^½ Å in mass-weighted distance, and give 0.16 eV to phonons, so the emission peaks at 1.64 eV. Of that relaxation, 0.09 eV is the correction for the cell's size, mostly for the ions' polarisation beyond it. The motion and its forces are only those within the cell. They relax too little within the cell for the phonons' energy to be told from noise, but by a classical estimate the band is 0.21 eV wide at half its height at 300 K. As it came, that energy is 27 meV, for a Huang–Rhys factor of 5.9, which is only for information. The two states' parabolas cross 4.3 eV up, which is the classical barrier to capture without light. Any error in HSE06's gap passes into these energies. This isn't the light of a transition within Ru's own d or f shells, which wasn't calculated. With so little relaxation the barrier can't be told from noise either. In our tests of an earlier version of this method in GaN, emission peaks were 0.15 to 0.9 eV too low, or 4 to 26% of its gap.", "Where Ru has a partly filled d or f shell, its levels are less sure, since r²SCAN misplaces such a shell. The spin isn't settled, since in the first supercell, with two unpaired electrons the charge of 0 lies only about 0.09 eV higher than with four.", "With the Fermi level at the valence-band top, the formation energy is 2.71 eV at a charge of +4, 12.21 eV at −3 and 15.64 eV at −4. By these runs those charges are never stable, and in a larger cell the defect may not keep them.", "The size correction reaches 1.7 eV in the first supercell, so the energy at a charge of +3 is less sure. HSE06 often makes so wide a gap too narrow, by a few tenths of an eV or, in the widest, by over 2 eV, so levels may lie further from one edge or both than is given, and one just inside the true gap may be missed. The edges' error also passes into the formation energies of charged states, and of those with a shallow or localised carrier.", "The chemical potentials rest on energies at 0 K in r²SCAN+rVV10, by our DFT code, of the elements, the host and any competing phases, each relaxed within its symmetry and searched for lower magnetic states in small cells. Those phases were picked from lists of known and predicted crystals by earlier calculations and learned potentials' estimates, so one may have been missed. Unmeasured cells that seem to be only the host with a little of the guest weren't counted."], "on HSE06": ["Our DFT code then relaxed the perfect cell and 13 of the defect's structures in HSE06, on the same lattice but without dispersion forces. The perfect cell's atoms hardly moved. The valence-band top and the gap of 2.75 eV are HSE06's by our DFT code for the crystal's own cell, whose atoms were relaxed likewise, but on a k-mesh and with its symmetry kept. That hardly changed the gap.", "At each structure's end our DFT code searched for a lower electronic state, with the net spin free. The atoms were held in that search, so it can miss a state that is lower only once they have moved. For the states that count it found none more than 0.03 eV lower.", "At a charge of +1 the defect was also relaxed from the structure and spin that it has in DD-RSH-CAM, which gave no clearly lower state that it holds tightly.", "With r²SCAN+rVV10, VASP also relaxed the states that are stable or nearly so in a larger supercell, of 96 atoms whose images lie 15.8 Å apart, and corrected them likewise. That changed their energies by −0.09 eV at +2, −0.01 eV at +1, −0.01 eV at 0 and −0.01 eV at −1. HSE06 wasn't run in that cell, and its energies at those charges are given the same changes. Any other charge takes the change of the nearest one that was repeated.", "As the Fermi level rises through the gap, the defect's charge goes from +2 to +1, then 0, then −1. (+2/+1) lies 0.31 eV above the valence-band top and 2.44 eV below the conduction-band bottom. (+1/0) lies 0.69 eV above the valence-band top and 2.06 eV below the conduction-band bottom. (0/−1) lies 1.72 eV above the valence-band top and 1.04 eV below the conduction-band bottom.", "Counting from the valence-band top, the study from r²SCAN+rVV10's energies, in the same gap, has (+2/+1) at 0.51 eV; (+1/0) at 0.98 eV; (0/−1) at 1.80 eV.", "At a charge of 0, with four unpaired electrons and 74% of the atoms' spin on one Ru, it has 4 Te at 2.72 Å, where Mg had 4 Te at 2.79 Å. At a charge of +1, with one unpaired electron and 75% of the atoms' spin on one Ru, it has 4 Te at 2.57 to 2.60 Å, where Mg had 4 Te at 2.79 Å. At a charge of −1, with three unpaired electrons and 79% of the atoms' spin on one Ru, it has 4 Te at 2.72 Å, where Mg had 4 Te at 2.79 Å. At a charge of +2, it has 4 Te at 2.53 Å, where Mg had 4 Te at 2.79 Å.", "The defect's own relaxation in HSE06 gained 0.06 eV at +4, 0.04 eV at +3, 0.01 eV at +2, 0.00 eV at +1, 0.00 eV at 0, 0.01 eV at −1, 0.00 eV at −2, 0.01 eV at −3 and 0.02 eV at −4.", "At a charge of −1 the defect can capture a hole from the valence-band top, which frees 1.72 eV. The atoms then move, by 1.8 amu^½ Å in mass-weighted distance, and give 0.17 eV to phonons, so the emission peaks at 1.55 eV. Of that relaxation, 0.09 eV is the correction for the cell's size, mostly for the ions' polarisation beyond it. The motion and its forces are only those within the cell. They relax too little within the cell for the phonons' energy to be told from noise, but by a classical estimate the band is 0.22 eV wide at half its height at 300 K. As it came, that energy is 28 meV, for a Huang–Rhys factor of 6.0, which is only for information. The two states' parabolas cross 3.6 eV up, which is the classical barrier to capture without light. Any error in HSE06's gap passes into these energies. This isn't the light of a transition within Ru's own d or f shells, which wasn't calculated. With so little relaxation the barrier can't be told from noise either. This hybrid's light, as it's calculated here, wasn't checked against measurement.", "Where Ru has a partly filled d or f shell, its levels are less sure, since its starting structures and spins come from semilocal functionals, and a hybrid too can misplace such a shell.", "HSE06 often makes so wide a gap too narrow, by a few tenths of an eV or, in the widest, by over 2 eV, so levels may lie further from one edge or both than is given, and one just inside the true gap may be missed."], "on DD-RSH-CAM": ["Our DFT code then relaxed the perfect cell and 13 of the defect's structures in DD-RSH-CAM, on the same lattice but without dispersion forces. The perfect cell's atoms moved by up to 0.01 Å, which gained 0.00 eV, and the defect's structures were given the same moves beforehand. The valence-band top and the gap of 3.36 eV are DD-RSH-CAM's by our DFT code for the crystal's own cell, whose atoms were relaxed likewise, but on a k-mesh and with its symmetry kept. That narrowed the gap by 0.01 eV. DD-RSH-CAM's share of exact exchange falls from 100% at short range to 18% at long range, which is the inverse of the crystal's electronic permittivity, and is half way between at 0.4 Å.", "At each structure's end our DFT code searched for a lower electronic state, with the net spin free. The atoms were held in that search, so it can miss a state that is lower only once they have moved. At a charge of +1 the state that counts is that search's, with five unpaired electrons, and lies 0.29 eV below the state with three unpaired electrons from which the search began, which is part of its gain on relaxing.", "With r²SCAN+rVV10, VASP also relaxed the states that are stable or nearly so in a larger supercell, of 96 atoms whose images lie 15.8 Å apart, and corrected them likewise. That changed their energies by −0.09 eV at +2, −0.01 eV at +1, −0.01 eV at 0 and −0.01 eV at −1. DD-RSH-CAM wasn't run in that cell, and its energies at those charges are given the same changes. Any other charge takes the change of the nearest one that was repeated.", "As the Fermi level rises through the gap, the defect's charge goes from +2 to +1, then 0, then −1. (+2/+1) lies 0.04 eV above the valence-band top and 3.32 eV below the conduction-band bottom. (+1/0) lies 0.63 eV above the valence-band top and 2.72 eV below the conduction-band bottom. (0/−1) lies 2.09 eV above the valence-band top and 1.26 eV below the conduction-band bottom.", "Counting from the valence-band top, the study from r²SCAN+rVV10's energies, in HSE06's gap of 2.8 eV, has (+2/+1) at 0.51 eV; (+1/0) at 0.98 eV; (0/−1) at 1.80 eV. That puts (+2/+1) 2.24 eV, (+1/0) 1.77 eV and (0/−1) 0.95 eV below HSE06's conduction-band bottom.", "At a charge of 0, with four unpaired electrons and 81% of the atoms' spin on one Ru, it has 4 Te at 2.78 Å, where Mg had 4 Te at 2.78 Å. At a charge of +1, with five unpaired electrons and 70% of the atoms' spin on one Ru, it has 4 Te at 2.71 Å, where Mg had 4 Te at 2.78 Å. At a charge of −1, with three unpaired electrons and 85% of the atoms' spin on one Ru, it has 4 Te at 2.77 Å, where Mg had 4 Te at 2.78 Å. At a charge of +2, it has 4 Te at 2.52 Å, where Mg had 4 Te at 2.78 Å.", "In DD-RSH-CAM some of the charge is in a band at a charge of −3, so that state is left out.", "The defect's own relaxation in DD-RSH-CAM gained 0.08 eV at +4, 0.05 eV at +3, 0.02 eV at +2, 0.31 eV at +1, 0.03 eV at 0, 0.05 eV at −1, 0.02 eV at −2 and 0.06 eV at −4.", "At a charge of −1 the defect can capture a hole from the valence-band top, which frees 2.09 eV. The atoms then move, by 1.7 amu^½ Å in mass-weighted distance, and give 0.17 eV to phonons, so the emission peaks at 1.92 eV. Of that relaxation, 0.10 eV is the correction for the cell's size, mostly for the ions' polarisation beyond it. The motion and its forces are only those within the cell. They relax too little within the cell for the phonons' energy to be told from noise, but by a classical estimate the band is 0.22 eV wide at half its height at 300 K. As it came, that energy is 29 meV, for a Huang–Rhys factor of 6.0, which is only for information. The two states' parabolas cross 5.4 eV up, which is the classical barrier to capture without light. Any error in DD-RSH-CAM's gap passes into these energies. This isn't the light of a transition within Ru's own d or f shells, which wasn't calculated. With so little relaxation the barrier can't be told from noise either. This hybrid's light, as it's calculated here, wasn't checked against measurement.", "Where Ru has a partly filled d or f shell, its levels are less sure, since its starting structures and spins come from semilocal functionals, and a hybrid too can misplace such a shell. That near the valence-band top, and at so high a charge, (+2/+1) may not lie in the gap at all, given the error of the correction for the cell's size."]}, "run_times": ["HSE06 single point, with a search for lower states, in our DFT code (48 atoms): 19 s on one H200.", "HSE06 relaxation, with a search for lower states, in our DFT code (48 atoms): 11 s on one H200.", "HSE06 band edges of the host in our DFT code, 2 runs (8 atoms): 7 to 15 s each on 16 vCPUs (AMD EPYC).", "HSE06 relaxation of the host's own cell in our DFT code (8 atoms): 12 s on 8 vCPUs (Intel Xeon).", "HSE06 relaxation, with a search for lower states, in our DFT code, 13 runs (48 atoms): 536 to 3,249 s each on 8 vCPUs (AMD EPYC, Intel Xeon).", "DD-RSH-CAM single point, with a search for lower states, in our DFT code (48 atoms): 22 s on one H200.", "DD-RSH-CAM relaxation, with a search for lower states, in our DFT code (48 atoms): 21 s on one H200.", "DD-RSH-CAM band edges of the host in our DFT code, 2 runs (8 atoms): 10 to 39 s each on 16 vCPUs (AMD EPYC, Intel Xeon).", "DD-RSH-CAM relaxation of the host's own cell in our DFT code (8 atoms): 51 s on 8 vCPUs (Intel Xeon).", "DD-RSH-CAM relaxation, with a search for lower states, in our DFT code, 13 runs (48 atoms): 1,230 to 6,697 s each on 8 vCPUs (AMD EPYC, Intel Xeon).", "HSE06 single point, with a search for lower states, in our DFT code (48 atoms): 961 s on 8 vCPUs (Intel Xeon).", "DD-RSH-CAM single point, with a search for lower states, in our DFT code (48 atoms): 3,795 s on 8 vCPUs (Intel Xeon).", "HSE06 single point of a reference in our DFT code, 2 runs (2 atoms): 19 to 35 s each on 8 vCPUs (AMD EPYC).", "r²SCAN+rVV10 single point, with a search for lower states, in our DFT code, 5 runs (48 atoms): 104 to 668 s each on 8 vCPUs (AMD EPYC, Intel Xeon).", "r²SCAN+rVV10 single point of a reference in our DFT code, 2 runs (2 atoms): 4 to 5 s each on 8 vCPUs (AMD EPYC, Intel Xeon).", "G₀W₀ of the host in our DFT code (8 atoms): 13 s on 16 vCPUs (AMD EPYC).", "G₀W₀ of a doped supercell in our DFT code (48 atoms): 169 s on 16 vCPUs (Intel Xeon)."]}